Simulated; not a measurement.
{"formula": "NaBr2F8", "space_group": "I422", "property": "magnetic ground state among collinear orders", "method": {"name": "r²SCAN", "program": "dft", "known_error": "On oxides and halides that come out as metals without a U in our tests, it told rightly whether a magnet has a net moment or is an antiferromagnet in 25 of 44, and gave moments to 32 of 38 that have no magnetic order. Its competing phases and elements may have used any of our builds. Put on one zero, their energies agreed within 0.13 meV per atom in nine of ten, but about one magnetic run in fifty ended in another state."}, "notes": ["The moments are spins alone, and a site's is that within a sphere whose radius is about 0.4 of its atom's shortest bond.", "Without a U, r²SCAN can turn an insulating oxide or halide with moments into a metal.", "r²SCAN can give a metal moments that are too large, or that the real one lacks, and can choose the wrong order."], "caution": "Some of these results are doubtful; see the notes after them.", "structure": {"cell": {"a": 5.802, "c": 10.34}, "sites": [["Na", "2a", 0, 0, 0], ["Br", "4d", 0, 0.5, 0.25], ["F", "16k", 0.1533, 0.3285, 0.8774]], "relaxed_in": "r²SCAN", "starting_structure": "a calculated one from the Alexandria database"}, "values": {"magnetic_order": "ferromagnetic", "kind_of_order_is_decided_in_this_method": false, "net_moment_μB_per_formula_unit": 1.0, "magnetisation_T": 0.067, "site_moments_μB": {"Br": 0.12, "F": 0.05}, "spin_polarisation_at_fermi_level_percent": -100, "whole_band_gap_of_the_insulating_spin_eV": 4.17, "list_of_orders": [{"order": "parallel spins", "energy_meV_per_magnetic_atom": 0}, {"order": "no moments", "energy_meV_per_magnetic_atom": 61}]}, "ground_state": {"method": "r²SCAN", "program": "dft", "energy_above_hull_meV_per_atom": 76}, "notes_on_the_results": {"notes": ["By their coarse meshes of k-points, the list's energies can be several meV off.", "The polarisation is averaged over about 0.1 eV, and is negative since it favours the minority spin.", "The magnetic order is undecided, since a rougher run with opposed spins, which are slight within the atomic spheres, ended near or below parallel spins and wasn't followed up. The values are for the lowest of the other states.", "No state is clearly lower than this one, of those found from seven collinear starts. The list's distances and energies, per Br, are from rougher runs with fewer k-points, on the structure relaxed from parallel spins. With the full k-points, and relaxed only where that promised a gain, the best other state lies 61 meV per Br higher. One rougher run, whose opposed spins are slight within the atomic spheres, ended 1.4 meV per Br above parallel spins, and isn't counted among the other states. So parallel spins may lead by less or not at all.", "The ground state's Fermi level lies less than 0.1 eV above a gap of about 0.4 eV, with 1 electron between them for every 11 atoms, and less than 0.1 eV below a gap of about 3.6 eV, with 1 hole between them for every 11 atoms. It is a half-metal, with its gap in the majority spin."]}}